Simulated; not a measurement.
{"material": "amorphous Si₆₅P₁₇B₁₃Y₅ oxide", "family": "silicate glasses and oxynitrides", "design": {"base": "Si", "second": "P", "second_percent": 17, "third": "B", "third_percent": 13, "fourth": "Y", "fourth_percent": 5, "nitrogen": 0}, "nominal_atomic_percent": {"B": 4.34, "O": 66.61, "P": 5.68, "Si": 21.7, "Y": 1.67}, "method": "One cell of this glass, which learned potentials quenched from the melt and DFT then relaxed. One cell's values scatter about the glass's. Springs kept the hot anions from pairing. So fast a quench leaves more disorder than a real glass has, and the composition may really crystallise or unmix. VASP then calculated the cells in r²SCAN+rVV10 at one k-point, without spin. A cell counts as relaxed if no force is over 0.15 eV/Å. A learned potential proposes how the ions follow a strain or a field, and directions in which it slides are pinned. That can leave one cell's modulus a fifth too high. The moduli are Voigt's averages, an upper bound. Neighbours are counted within 1.32 times the cation's usual distance to its three nearest anions, and their means are over the cations. The mean bond length averages each kind of bond's median. The formation energy is from the elements' crystals and molecules, whose runs had their own cutoff and k-meshes, with no correction. The electrons' responses are plain r²SCAN's. The spectrum is of independent electrons on a finer mesh, with the empty bands raised by HSE06's shift. Tauc's line is fitted where α is 30,000 to 200,000 per cm, and no gap is given where it ends well below the cells' lowest transitions. The index is at 633 nm, from ε∞ in a finite field, with that spectrum's dispersion.", "check_against_measurements": {"summary": "Against measurements on dense films and bulk glasses of oxides and oxynitrides, this method's mean error, and its root-mean-square error in a change, were: density 1% low and 5% (45 cases); Young's modulus 18% low and 21% (29 cases); index 1% high and 3% (34 cases); dielectric constant κ 3% low and 37% (76 cases); Tauc gap 13% low and 23% (31 cases, and 1 with no value). Over amorphous materials of all sorts, they were 1% high and 2% for 50 bond lengths, and 1% high and 13% for 53 coordination numbers. No formation energy or thermal conductivity was compared.", "properties": {"density": {"bar": "met", "least_change_taken_as_resolved": "12%"}, "Young's modulus": {"bar": "missed, with an error in a change of 21% (23% among films), against a bar of 11% and 64% for predicting no change", "least_change_taken_as_resolved": "26%"}, "refractive index": {"bar": "missed, with an error in a change of 4.1% among films, against a bar of 3.5% and 19% for predicting no change", "least_change_taken_as_resolved": "7%"}, "dielectric constant κ": {"bar": "missed, with an error in a change of 37% (45% among films), against a bar of 15% and 90% for predicting no change", "least_change_taken_as_resolved": "57%"}, "Tauc gap": {"bar": "missed, with an error in a change of 23%, against a bar of 9% and 39% for predicting no change", "least_change_taken_as_resolved": "26%"}, "mean bond length": {"bar": "missed, with an error in a change of 2.7% among films, against a bar of 2% and 22% for predicting no change", "least_change_taken_as_resolved": "4%"}, "mean coordination number": {"bar": "missed, with an error in a change of 13% (15% among films), against a bar of 10% and 69% for predicting no change", "least_change_taken_as_resolved": "17%"}}}, "atoms_in_the_cell": {"B": 5, "O": 68, "P": 6, "Si": 22, "Y": 1}, "density_g_per_cm3": 2.335, "youngs_modulus_gpa": 56.983, "mean_coordination": 3.912, "mean_bond_length_angstrom": 1.592, "formation_energy_ev_per_atom": -2.782, "static_dielectric_constant": 4.048, "refractive_index": 1.489, "tauc_gap_ev": 7.614, "bulk_modulus_gpa": 39.196, "shear_modulus_gpa": 22.654, "electronic_dielectric_constant": 2.193, "hse06_gap_between_levels_at_gamma_ev": 6.049, "failures": [], "structure_from_the_learned_potential": {"cubic_cell_side_angstrom": 11.287, "positions_angstrom": {"B": [[5.928, 10.856, 1.691], [8.065, 6.744, 1.062], [6.157, 5.413, 0.7], [8.497, 4.876, 7.19], [9.359, 4.765, 2.032]], "O": [[8.689, 3.589, 7.612], [2.66, 1.421, 0.34], [8.489, 9.986, 3.094], [8.334, 7.996, 1.467], [4.137, 3.341, 1.84], [3.461, 2.087, 4.42], [8.081, 10.829, 9.437], [5.229, 3.492, 5.914], [3.422, 8.77, 10.729], [4.836, 0.764, 1.445], [2.468, 8.25, 1.783], [8.808, 4.696, 3.297], [8.822, 2.717, 5.149], [6.842, 2.595, 1.22], [2.812, 0.434, 6.604], [2.001, 0.905, 2.866], [2.056, 3.715, 3.259], [1.156, 1.737, 7.981], [10.51, 0.761, 9.382], [1.829, 5.311, 5.885], [1.761, 6.62, 8.188], [1.216, 10.62, 0.837], [6.074, 10.778, 3.129], [10.076, 10.148, 11.031], [10.438, 7.177, 8.784], [8.336, 5.906, 8.055], [10.275, 3.854, 1.645], [5.353, 9.702, 1.08], [6.432, 10.312, 7.458], [5.845, 9.273, 9.758], [6.715, 8.595, 4.316], [5.401, 0.879, 5.671], [2.849, 7.901, 6.248], [7.526, 1.352, 7.067], [5.424, 4.837, 10.975], [7.983, 8.379, 8.707], [9.531, 7.686, 3.866], [8.811, 1.374, 11.107], [7.134, 11.284, 1.083], [10.868, 4.421, 5.015], [8.997, 5.743, 1.179], [2.595, 6.573, 11.084], [8.537, 5.211, 5.848], [0.917, 8.384, 11.055], [11.282, 6.813, 5.57], [0.08, 2.268, 3.565], [4.74, 2.279, 10.638], [10.124, 1.331, 6.906], [3.1, 2.937, 7.252], [9.059, 1.623, 2.34], [6.198, 4.889, 1.961], [5.223, 3.743, 8.56], [3.086, 4.267, 9.913], [3.47, 5.7, 2.546], [1.348, 2.184, 5.565], [11.148, 5.078, 7.409], [0.158, 1.661, 1.05], [10.713, 9.019, 1.952], [1.986, 4.312, 0.951], [9.282, 8.034, 6.528], [5.944, 2.676, 3.653], [0.604, 5.216, 10.037], [4.269, 11.188, 10.456], [11.245, 9.316, 5.081], [6.893, 6.506, 0.401], [7.559, 10.863, 5.126], [3.985, 5.522, 7.131], [0.439, 10.504, 7.565]], "P": [[4.149, 1.092, 0.138], [7.127, 9.936, 3.918], [2.971, 4.379, 2.213], [2.173, 1.775, 6.813], [2.37, 8.018, 0.351], [0.303, 5.38, 5.942]], "Si": [[7.09, 9.715, 8.828], [9.198, 4.22, 4.757], [5.781, 3.334, 2.201], [1.486, 0.815, 1.346], [9.0, 7.393, 7.986], [6.684, 0.183, 6.355], [9.346, 0.109, 10.265], [2.028, 5.087, 10.818], [0.042, 9.553, 0.568], [11.171, 0.647, 7.939], [1.795, 2.202, 3.915], [10.524, 2.338, 2.21], [0.327, 6.082, 8.696], [4.783, 9.653, 10.885], [2.7, 6.46, 6.842], [10.264, 8.098, 5.246], [8.814, 2.226, 6.707], [7.933, 1.386, 1.177], [4.968, 2.235, 4.879], [4.398, 3.958, 7.185], [4.634, 3.814, 10.056], [9.279, 8.654, 2.589]], "Y": [[1.764, 9.774, 6.084]]}}, "structure_relaxed_by_dft": {"cubic_cell_side_angstrom": 11.31, "positions_angstrom": {"B": [[5.921, 10.868, 1.694], [8.086, 6.735, 1.052], [6.16, 5.412, 0.706], [8.526, 4.894, 7.185], [9.401, 4.764, 2.006]], "O": [[8.696, 3.598, 7.598], [2.664, 1.424, 0.353], [8.483, 9.991, 3.089], [8.375, 7.978, 1.48], [4.136, 3.346, 1.865], [3.463, 2.108, 4.452], [8.096, 10.848, 9.47], [5.24, 3.493, 5.939], [3.427, 8.765, 10.72], [4.836, 0.761, 1.446], [2.492, 8.244, 1.748], [8.879, 4.724, 3.285], [8.851, 2.744, 5.131], [6.843, 2.586, 1.239], [2.812, 0.476, 6.642], [2.018, 0.93, 2.88], [2.065, 3.737, 3.276], [1.144, 1.781, 7.998], [10.493, 0.811, 9.379], [1.832, 5.336, 5.906], [1.759, 6.599, 8.219], [1.249, 10.631, 0.863], [6.064, 10.762, 3.131], [10.133, 10.204, 11.04], [10.463, 7.18, 8.797], [8.361, 5.926, 8.052], [10.301, 3.832, 1.622], [5.342, 9.724, 1.062], [6.458, 10.341, 7.478], [5.848, 9.302, 9.765], [6.726, 8.572, 4.287], [5.412, 0.879, 5.684], [2.839, 7.923, 6.294], [7.566, 1.341, 7.035], [5.414, 4.833, 11.015], [8.004, 8.4, 8.728], [9.582, 7.73, 3.888], [8.814, 1.37, 11.144], [7.133, 11.306, 1.102], [10.914, 4.449, 5.019], [9.008, 5.722, 1.143], [2.57, 6.579, 11.081], [8.588, 5.236, 5.844], [0.924, 8.413, 11.064], [11.296, 6.83, 5.614], [0.085, 2.278, 3.569], [4.735, 2.277, 10.675], [10.161, 1.358, 6.891], [3.093, 2.968, 7.273], [9.075, 1.616, 2.35], [6.212, 4.887, 1.969], [5.229, 3.731, 8.587], [3.086, 4.264, 9.941], [3.486, 5.713, 2.556], [1.351, 2.222, 5.584], [11.17, 5.077, 7.419], [0.153, 1.63, 1.059], [10.726, 9.053, 1.941], [2.002, 4.323, 0.966], [9.314, 8.075, 6.552], [5.949, 2.675, 3.668], [0.59, 5.199, 10.064], [4.25, 11.209, 10.484], [11.302, 9.347, 5.127], [6.898, 6.511, 0.41], [7.537, 10.838, 5.121], [3.992, 5.533, 7.164], [0.45, 10.563, 7.603]], "P": [[4.147, 1.091, 0.143], [7.122, 9.922, 3.908], [2.978, 4.396, 2.229], [2.165, 1.814, 6.836], [2.373, 8.022, 0.323], [0.309, 5.402, 5.96]], "Si": [[7.108, 9.737, 8.848], [9.247, 4.249, 4.749], [5.782, 3.336, 2.217], [1.498, 0.811, 1.363], [9.024, 7.416, 8.003], [6.698, 0.173, 6.354], [9.365, 0.124, 10.283], [2.02, 5.08, 10.842], [0.059, 9.585, 0.565], [11.187, 0.686, 7.952], [1.799, 2.222, 3.932], [10.546, 2.326, 2.214], [0.317, 6.068, 8.72], [4.775, 9.667, 10.889], [2.707, 6.47, 6.876], [10.31, 8.131, 5.275], [8.842, 2.239, 6.687], [7.94, 1.382, 1.194], [4.973, 2.239, 4.9], [4.408, 3.969, 7.211], [4.637, 3.813, 10.082], [9.304, 8.669, 2.597]], "Y": [[1.791, 9.813, 6.14]]}}, "run_times": ["melt and quench on the learned potential PET-MAD-S 1.6 (with VASP's single points, to correct its pressure), 6 runs (101 to 102 atoms): 3,636 to 6,829 s each on 4 vCPUs (AMD EPYC, Intel Xeon).", "r²SCAN+rVV10 relaxation in VASP, 6 runs (101 to 102 atoms): 235 to 1,285 s each on 16 vCPUs (AMD EPYC, Intel Xeon).", "r²SCAN response to a field in VASP, 4 runs (101 to 102 atoms): 732 to 1,963 s each on 16 vCPUs (AMD EPYC, Intel Xeon).", "r²SCAN response to a field in VASP (again, by damped steps, as the Born charges had missed their sum rule), 2 runs (102 atoms): 2,351 to 2,822 s each on 16 vCPUs (AMD EPYC).", "r²SCAN+rVV10 force constants in VASP, 4 runs (101 to 102 atoms): 460 to 791 s each on 16 vCPUs (AMD EPYC, Intel Xeon).", "r²SCAN+rVV10 elastic constants in VASP, 6 runs (101 to 102 atoms): 690 to 1,268 s each on 16 vCPUs (AMD EPYC, Intel Xeon).", "HSE06 levels in VASP, 4 runs (101 to 102 atoms): 195 to 439 s each on 16 vCPUs (AMD EPYC).", "r²SCAN optical spectrum in VASP, 4 runs (101 to 102 atoms): 349 to 876 s each on 16 vCPUs (AMD EPYC, Intel Xeon)."]}